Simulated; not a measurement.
{"material": "amorphous SiO₂/largely crystalline HfO₂ with an oxide layer of 75% La and 25% B", "family": "dipole layers between amorphous silica and largely crystalline hafnia", "design": {"dopant": "B", "codopant": "La", "share": 75}, "added_cations_1e14_per_cm2": {"B": 1.81, "La": 5.44}, "method": "Learned potentials made this structure. NEP89 quenched the two films, and PET-MAD relaxed them, and then, with every mass set to 25 u, melted the middle of the stack at 5000 K, held it at 3200 K for 4.5 ps, cooled it to 1400 K in 9 ps and then to 100 K, and relaxed it. r²SCAN at 500 eV (PAW, Γ point, dipole correction) then relaxed it for up to 12 steps, towards 0.12 eV/Å. Atoms tagged 0 stayed where the potentials put them, and those tagged 2 moved as one body. The undoped stacks' and crystalline oxides' values were calculated beforehand in the DFT code, with the same PAW files. A threshold shift is the vacuum step of a blank, which is the same stack with a layer of HfO₂, less this stack's.", "check_against_measurements": "This method missed its check: for six elements, differences between mean shifts were 0.32 V off, where 0.25 was allowed and predicting no change gives 0.44. That supports a large change's direction, and not its size. The other quantities are unchecked.", "limits": "There is no silicon channel, gate metal or fixed charge, and the layer was put at the interface by hand. The potentials have no explicit long-range electrostatics. PET-MAD's energies favour large dipoles more than r²SCAN's do, so it probably exaggerates differences between layers. The slab's free faces can set its gap. The melt's height is fixed by an assumed volume for each oxide, which the added thickness mostly repeats.", "note": "This is one small glass. Its step scatters from glass to glass by 0.6 to 1.2 V, depending on the layer, so only the mean of many is a prediction. A state's shares are as the DFT code divides it among the atoms, and another division would give other shares.", "zero_of_the_shifts": "The blank only adds HfO₂ to HfO₂, which should shift nothing, yet its vacuum step lies 0.26 ± 0.05 V from that of the stack with no layer, for an unknown cause. So the zero of these shifts is unsure by about that much, and those from the blank were mostly more negative than the measured ones.", "threshold_shift_of_all_cells_V": {"mean": -0.609, "standard_error": 0.068, "cells": 127, "mean_from_the_stack_with_no_layer": -0.345}, "r2SCAN": {"vacuum_step_hafnia_less_silica_eV": 0.78, "slab_gap_eV": 3.408, "highest_filled_state_shares": {"Si": 0.0, "O": 0.95, "Hf": 0.05, "La": 0.0, "B": 0.0}, "lowest_empty_state_shares": {"Si": 0.21, "O": 0.69, "Hf": 0.0, "La": 0.1, "B": 0.0}, "threshold_shift_V": -2.289, "largest_force_left_eV_per_angstrom": 0.094, "dopants": {"B": {"effective_coordination_number": 3.41, "oxygen_bond_angstrom": 1.427, "share_of_its_oxygens_on_Si": 0.29, "share_of_its_oxygens_on_Hf": 0.57}, "La": {"effective_coordination_number": 5.7, "oxygen_bond_angstrom": 2.441, "share_of_its_oxygens_on_Si": 0.27, "share_of_its_oxygens_on_Hf": 0.69}}, "Si_O_Si_bridges": 44, "oxygens_on_one_Si": 8, "O_O_bonds": 0}, "structure_from_the_learned_potentials": {"cell_angstrom": [10.5, 10.5, 30.0], "elements": "Si O O O O O O Si O Si O O Si O Si Si O O O O O O O Si O Si Si Si O Si O O Si O Si O O O Si Si O O O O O O Si Si O O O O O O Si Si O O O O O Si Si O O O O Si O Si O Si O Hf Hf O Hf Hf Hf O O Hf Hf O O Hf Hf O Hf O O O O O O O Hf O Hf Hf O O O Hf O O O O O O Hf O O Hf O O O Hf O O O Hf O O O Hf O Hf O O O O O O O Hf Hf O Hf Hf O O O O La La O O O La O La La O O La O O B O O O B O", "tags": "00010101010100010110011010101001110000010110100111100011001011001011111012222121222122121121212221111221221122111111122222211221112121211221211111111111111111111111", "positions_angstrom": [[4.192, 7.309, 6.604], [10.113, 2.678, 7.28], [5.676, 0.878, 5.482], [4.56, 5.342, 12.513], [7.445, 2.252, 6.987], [3.224, 1.297, 13.545], [2.158, 2.069, 6.758], [6.436, 9.296, 11.389], [2.629, 6.923, 6.376], [1.868, 1.02, 12.714], [1.363, 6.406, 8.704], [5.781, 9.514, 12.842], [7.486, 5.762, 8.938], [6.693, 7.176, 8.825], [5.198, 10.013, 6.301], [8.544, 0.269, 10.098], [8.448, 8.192, 6.737], [7.75, 5.217, 10.445], [7.611, 8.162, 11.526], [10.499, 6.681, 6.336], [5.989, 3.708, 5.614], [3.637, 3.549, 10.581], [0.706, 7.943, 10.776], [3.377, 1.341, 7.554], [9.839, 8.653, 12.898], [1.363, 6.176, 7.076], [3.911, 2.405, 14.57], [5.959, 2.256, 6.364], [5.514, 2.232, 14.536], [1.162, 3.162, 7.44], [6.44, 9.789, 7.322], [7.606, 8.052, 14.149], [1.056, 6.412, 10.283], [9.892, 10.4, 10.938], [8.837, 1.728, 7.584], [5.156, 6.067, 6.244], [8.263, 9.516, 9.14], [6.666, 4.734, 7.984], [5.213, 7.354, 9.442], [8.963, 5.024, 11.519], [4.788, 8.552, 5.697], [3.355, 3.896, 14.132], [2.341, 5.852, 11.147], [4.737, 2.256, 7.464], [7.211, 0.228, 11.068], [1.644, 3.34, 8.995], [6.424, 5.077, 6.39], [6.49, 9.329, 14.293], [8.999, 3.674, 12.34], [3.032, 6.435, 14.441], [1.799, 1.91, 11.359], [8.926, 6.031, 8.254], [8.643, 1.626, 9.192], [3.774, 10.405, 6.97], [4.203, 5.336, 14.134], [8.475, 7.736, 12.812], [4.245, 7.67, 8.201], [7.83, 5.786, 5.889], [5.309, 8.667, 10.416], [1.404, 4.589, 6.753], [8.91, 6.192, 12.726], [0.288, 9.236, 11.669], [8.938, 6.659, 6.744], [8.978, 0.225, 6.972], [9.825, 1.026, 15.588], [2.813, 1.052, 9.051], [10.366, 5.418, 10.766], [2.529, 2.436, 10.017], [1.61, 9.962, 12.257], [3.815, 5.108, 11.094], [4.745, 5.955, 10.078], [8.029, 9.513, 7.53], [7.579, 3.953, 20.965], [9.485, 1.498, 24.092], [4.237, 9.331, 22.991], [0.739, 7.892, 24.515], [5.986, 1.496, 24.092], [1.348, 1.35, 19.655], [9.485, 6.747, 24.091], [4.976, 10.031, 17.462], [2.487, 8.215, 22.698], [7.735, 9.334, 22.994], [2.487, 6.744, 24.088], [4.344, 4.14, 20.782], [0.733, 5.452, 24.457], [0.736, 4.081, 22.989], [9.369, 3.688, 20.101], [7.731, 5.454, 24.464], [9.744, 7.333, 20.672], [0.614, 9.011, 20.845], [7.737, 2.646, 24.518], [4.973, 7.553, 17.124], [5.987, 2.967, 22.703], [0.786, 3.943, 20.878], [7.738, 7.896, 24.518], [4.236, 7.893, 24.517], [7.735, 4.084, 22.992], [1.131, 6.562, 20.221], [5.572, 7.222, 20.625], [4.666, 10.397, 19.43], [7.964, 8.414, 20.819], [2.486, 2.964, 22.697], [4.234, 2.643, 24.516], [2.303, 8.239, 19.995], [7.731, 0.205, 24.466], [9.474, 0.245, 22.507], [2.547, 2.832, 19.256], [0.381, 7.228, 15.504], [0.739, 2.643, 24.516], [2.482, 0.24, 22.506], [9.338, 2.058, 17.539], [5.981, 8.827, 19.447], [2.659, 10.351, 19.369], [1.946, 3.288, 17.268], [7.882, 2.99, 18.693], [0.874, 4.219, 15.804], [8.376, 0.316, 17.88], [0.737, 9.331, 22.99], [9.485, 8.219, 22.703], [5.982, 0.244, 22.506], [0.733, 0.202, 24.459], [4.236, 4.082, 22.989], [2.483, 5.49, 22.505], [5.554, 4.031, 17.701], [0.953, 1.469, 17.69], [5.986, 6.744, 24.091], [5.98, 5.493, 22.505], [2.504, 4.886, 20.137], [2.295, 5.073, 18.122], [8.09, 6.058, 16.764], [4.237, 0.202, 24.462], [5.43, 5.418, 15.145], [5.987, 8.218, 22.703], [1.996, 8.062, 18.047], [9.474, 5.494, 22.506], [6.031, 3.747, 19.686], [7.877, 9.189, 18.875], [9.486, 2.969, 22.703], [2.486, 1.495, 24.089], [6.203, 5.878, 17.058], [4.236, 5.451, 24.461], [9.215, 5.689, 19.698], [8.02, 2.739, 16.068], [9.914, 1.683, 19.801], [5.993, 1.881, 16.914], [2.761, 8.346, 16.047], [5.465, 1.699, 19.367], [5.324, 9.044, 15.338], [1.108, 10.035, 15.227], [8.123, 2.172, 13.996], [3.42, 2.297, 16.135], [0.903, 5.509, 14.103], [10.351, 6.014, 17.606], [6.251, 5.913, 19.304], [7.512, 10.492, 14.703], [9.324, 9.067, 15.933], [10.371, 3.738, 18.181], [9.514, 8.143, 18.615], [5.63, 8.801, 16.818], [3.718, 6.67, 20.216], [7.074, 8.696, 17.041], [0.638, 1.418, 13.719], [0.458, 0.667, 14.909], [4.143, 9.02, 20.913]]}, "structure_after_r2SCAN": {"cell_angstrom": [10.5, 10.5, 30.0], "elements": "Si O O O O O O Si O Si O O Si O Si Si O O O O O O O Si O Si Si Si O Si O O Si O Si O O O Si Si O O O O O O Si Si O O O O O O Si Si O O O O O Si Si O O O O Si O Si O Si O Hf Hf O Hf Hf Hf O O Hf Hf O O Hf Hf O Hf O O O O O O O Hf O Hf Hf O O O Hf O O O O O O Hf O O Hf O O O Hf O O O Hf O O O Hf O Hf O O O O O O O Hf Hf O Hf Hf O O O O La La O O O La O La La O O La O O B O O O B O", "tags": "00010101010100010110011010101001110000010110100111100011001011001011111012222121222122121121212221111221221122111111122222211221112121211221211111111111111111111111", "positions_angstrom": [[4.192, 7.309, 6.604], [10.113, 2.678, 7.28], [5.676, 0.878, 5.482], [4.492, 5.267, 12.487], [7.445, 2.252, 6.987], [3.14, 1.125, 13.442], [2.158, 2.069, 6.758], [6.392, 9.288, 11.37], [2.629, 6.923, 6.376], [1.776, 0.897, 12.636], [1.363, 6.406, 8.704], [5.697, 9.464, 12.797], [7.486, 5.762, 8.938], [6.693, 7.176, 8.825], [5.198, 10.013, 6.301], [8.524, 0.268, 10.102], [8.448, 8.192, 6.737], [7.715, 5.167, 10.418], [7.547, 8.135, 11.465], [10.499, 6.681, 6.336], [5.989, 3.708, 5.614], [3.632, 3.512, 10.55], [0.575, 7.853, 10.743], [3.377, 1.341, 7.554], [9.734, 8.65, 12.849], [1.363, 6.176, 7.076], [3.743, 2.26, 14.479], [5.959, 2.256, 6.364], [5.344, 2.12, 14.45], [1.162, 3.162, 7.44], [6.44, 9.789, 7.322], [7.496, 7.97, 14.079], [0.999, 6.341, 10.274], [9.876, 10.378, 10.903], [8.837, 1.728, 7.584], [5.156, 6.067, 6.244], [8.263, 9.516, 9.14], [6.666, 4.734, 7.984], [5.213, 7.354, 9.442], [8.926, 4.959, 11.494], [4.788, 8.552, 5.697], [3.172, 3.721, 13.974], [2.298, 5.794, 11.098], [4.737, 2.256, 7.464], [7.186, 0.222, 11.062], [1.644, 3.34, 8.995], [6.424, 5.077, 6.39], [6.296, 9.168, 14.285], [8.945, 3.635, 12.348], [2.807, 6.238, 14.347], [1.729, 1.869, 11.323], [8.926, 6.031, 8.254], [8.643, 1.626, 9.192], [3.774, 10.405, 6.97], [4.001, 5.17, 14.068], [8.399, 7.7, 12.761], [4.245, 7.67, 8.201], [7.83, 5.786, 5.889], [5.281, 8.705, 10.351], [1.404, 4.589, 6.753], [8.867, 6.172, 12.636], [0.214, 9.166, 11.628], [8.938, 6.659, 6.744], [8.978, 0.225, 6.972], [9.602, 0.807, 15.407], [2.813, 1.052, 9.051], [10.329, 5.308, 10.712], [2.504, 2.416, 10.024], [1.584, 9.849, 12.131], [3.78, 5.079, 11.062], [4.723, 5.96, 10.072], [8.029, 9.513, 7.53], [7.179, 3.617, 20.822], [9.056, 1.172, 23.945], [3.808, 9.006, 22.844], [0.31, 7.567, 24.369], [5.557, 1.17, 23.946], [1.009, 1.045, 19.556], [9.056, 6.422, 23.944], [4.642, 9.724, 17.31], [2.058, 7.889, 22.552], [7.306, 9.008, 22.848], [2.058, 6.418, 23.941], [3.95, 3.819, 20.647], [0.304, 5.126, 24.311], [0.307, 3.755, 22.843], [8.974, 3.346, 19.961], [7.302, 5.128, 24.318], [9.33, 6.965, 20.56], [0.196, 8.659, 20.712], [7.308, 2.321, 24.372], [4.623, 7.269, 17.02], [5.558, 2.641, 22.556], [0.387, 3.61, 20.74], [7.309, 7.57, 24.372], [3.807, 7.567, 24.37], [7.306, 3.758, 22.846], [0.722, 6.234, 20.036], [5.169, 6.932, 20.503], [4.282, 10.08, 19.275], [7.553, 8.045, 20.68], [2.058, 2.638, 22.551], [3.805, 2.318, 24.37], [1.896, 7.925, 19.87], [7.302, -0.121, 24.32], [9.045, -0.081, 22.361], [2.206, 2.524, 19.157], [0.111, 6.97, 15.39], [0.31, 2.317, 24.369], [2.053, -0.086, 22.359], [9.075, 1.754, 17.41], [5.608, 8.547, 19.332], [2.279, 10.028, 19.227], [1.662, 2.982, 17.164], [7.542, 2.6, 18.558], [0.6, 3.878, 15.678], [8.156, -0.041, 17.692], [0.308, 9.005, 22.844], [9.056, 7.893, 22.556], [5.553, -0.082, 22.36], [0.304, -0.124, 24.313], [3.807, 3.756, 22.843], [2.054, 5.164, 22.359], [5.257, 3.719, 17.587], [0.668, 1.158, 17.567], [5.558, 6.419, 23.945], [5.551, 5.167, 22.358], [2.113, 4.572, 20.021], [1.984, 4.764, 18.003], [7.787, 5.714, 16.689], [3.808, -0.124, 24.316], [5.202, 5.199, 15.094], [5.558, 7.892, 22.557], [1.585, 7.764, 17.916], [9.045, 5.168, 22.359], [5.63, 3.414, 19.572], [7.521, 8.902, 18.774], [9.057, 2.643, 22.556], [2.058, 1.169, 23.943], [5.917, 5.597, 17.019], [3.807, 5.125, 24.314], [8.824, 5.337, 19.564], [7.793, 2.515, 15.966], [9.578, 1.348, 19.646], [5.775, 1.565, 16.818], [2.483, 8.086, 15.961], [5.111, 1.366, 19.222], [5.082, 8.708, 15.203], [0.895, 9.815, 15.101], [7.83, 2.034, 13.917], [3.188, 2.096, 16.006], [0.679, 5.237, 14.034], [10.05, 5.718, 17.518], [5.876, 5.616, 19.209], [7.186, 10.374, 14.824], [9.143, 8.879, 15.947], [10.064, 3.426, 18.06], [9.117, 7.819, 18.488], [5.313, 8.482, 16.703], [3.318, 6.36, 20.097], [6.746, 8.365, 16.972], [0.521, 1.234, 13.616], [0.259, 0.448, 14.769], [3.74, 8.707, 20.767]]}, "run_times": ["melt and quench of 2 cells with the learned potential PET-MAD, 64 runs (164 atoms): 2,073 to 5,187 s each on 4 vCPUs (AMD EPYC, Intel Xeon).", "r²SCAN relaxation, 127 runs (164 atoms): 141 to 1,256 s each on 16 vCPUs (AMD EPYC, Intel Xeon).", "HSE06 single point, 4 runs (164 atoms): 614 to 1,033 s each on 16 vCPUs (Intel Xeon)."]}